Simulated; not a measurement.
{"formula": "AgZnAlF6", "space_group": "P-31c", "property": "electronic permittivity and Born charges", "method": {"name": "HSE06 perturbation theory, with the ions held, on the structure from r²SCAN", "program": "dft", "known_error": "In our tests of HSE06 on 19 crystals without moments, the electronic permittivity was typically 2% from the measured one, and at worst 35% too low."}, "notes": ["The indices and the reflectance, at normal incidence, hold well below the gap and above the vibrations, and the polarisability is by Clausius and Mossotti's relation. A single permittivity is a mean over directions, and the single index and the reflectance follow from the mean electronic permittivity. The principal indices are listed lowest first, and the birefringence is their spread.", "Tensors have x along a and y in the plane of a and b, and a Born tensor is that of the atom at its site's listed position, with a row for each direction of the field.", "The structure's stability wasn't tested in HSE06.", "The remaining notes are on the crystal's structure and ground state.", "r²SCAN puts Cu's and Ag's filled d levels too high, so such a compound's gap is typically 1 to 2 eV too narrow, and can close."], "structure": {"cell": {"a": 5.159, "c": 10.248}, "sites": [["Ag", "2b", 0, 0, 0], ["Zn", "2c", "1/3", "2/3", 0.25], ["Al", "2d", "2/3", "1/3", 0.25], ["F", "12i", 0.0313, 0.3894, 0.6501]], "relaxed_in": "r²SCAN", "starting_structure": "a calculated one from the Alexandria database"}, "values": {"electronic_permittivity": 2.13, "refractive_index": 1.46, "principal_refractive_indices": [1.446, 1.465, 1.465], "birefringence": 0.02, "reflectance_below_the_gap": 0.035, "electronic_polarisability_Å3_per_formula_unit": 7.71, "electronic_permittivity_tensor": [[2.15, 0, 0], [0, 2.15, 0], [0, 0, 2.09]], "born_charges_e": [{"site": "Ag", "mean": 1.37, "tensor": [[1.3, 0.02, 0], [-0.02, 1.3, 0], [0, 0, 1.51]]}, {"site": "Zn", "mean": 2.2, "tensor": [[2.35, 0, 0], [0, 2.35, 0], [0, 0, 1.89]]}, {"site": "Al", "mean": 2.86, "tensor": [[3.01, 0, 0], [0, 3.01, 0], [0, 0, 2.55]]}, {"site": "F", "mean": -1.07, "tensor": [[-1.15, -0.12, 0.12], [-0.1, -1.07, -0.29], [0.14, -0.26, -0.99]]}]}, "ground_state": {"method": "r²SCAN", "program": "dft", "energy_above_hull_meV_per_atom": 32, "magnetic_order": "none"}, "run_times": {"this_property": ["HSE06 single point (18 atoms, 12 k-points): 8 s on 16 vCPUs (AMD EPYC).", "HSE06 DFPT permittivity and Born charges with their ground state (18 atoms, 12 k-points, further k-points of its own for the field's response): 41 s on 16 vCPUs (AMD EPYC).", "Together these used 13 vCPU-minutes."]}}